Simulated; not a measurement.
{"formula": "Ti8C5", "space_group": "R-3m", "property": "surface energy and work function", "of": {"face": "(1 0 -1 1)", "termination": "half a plane of C, with 4 Ti at 1.27 Å beneath it as cut"}, "method": {"name": "r²SCAN on a slab", "program": "dft", "known_error": "In our r²SCAN tests, work functions were 0.2 eV too low on average and up to 0.7 (37 faces of 16 crystals), and five elements' mean surface energies within 21% of measurement; compounds' are untested."}, "notes": ["The surface stress is rough: in our test on one face of a metal, it went from 0.8 to 1.9 N/m with the mesh and the thickness.", "The cut leaves half of one plane on each side, and a face that ends in a whole plane can have very different values.", "The cut breaks 37.3 Ti–Ti (2.97 to 3.19 Å) and 18.6 Ti–C (2.10 to 2.16 Å) bonds per nm², for the two new faces together.", "The slab is bare and stoichiometric. A learned potential (PET-OMat) chose its cut and starting positions, from which r²SCAN relaxed it. A reconstruction may have been missed, and no other thickness was tried."], "caution": "The crystal's structure or ground state is in some doubt; see the notes after the results.", "values": {"surface_energy_J_per_m2": 3.13, "work_function_eV": 4.89, "tensile_surface_stress_averaged_over_directions_N_per_m": 0.4, "outer_atoms_move_out_from_slab_middle_A": {"C": -0.25}}, "structure": {"cell": {"a": 6.121, "c": 14.852}, "sites": [["Ti", "6c", 0, 0, 0.2442], ["Ti", "18h", 0.162, 0.838, 0.0877], ["C", "3a", 0, 0, 0], ["C", "3b", 0, 0, 0.5], ["C", "9d", 0.5, 0, 0.5]], "relaxed_in": "r²SCAN", "starting_structure": "a calculated one from the Materials Project", "slab": {"atoms": 78, "thickness_A": 15.0, "surface_cell": {"a": 6.12, "b": 10.51, "gamma": 90.0}}}, "ground_state": {"method": "r²SCAN", "program": "dft", "energy_above_hull_meV_per_atom": 21, "magnetic_order": "none"}, "notes_on_the_results": {"notes": ["Another cut of this face gives 3.46 J/m², as the mean of its two sides.", "The remaining notes are on the crystal's structure and ground state.", "Learned potentials relaxed some other structures of this formula and put them higher, and DFT didn't calculate them, so one may still be lower."]}, "run_times": {"this_property": ["The learned potential PET-OMat, first guess at the structure, which DFT may not use (13 atoms): 8 s on 4 vCPUs (Intel Xeon).", "The learned potential PET-OMat, screening and relaxations of candidate slabs, 3 runs (at most 112 atoms): from 44 s (1 face) to 4.5 min (12 faces) on 16 vCPUs (AMD EPYC), summing to 6.8 min.", "r²SCAN relaxation in a fixed cell, 5 runs (cell with vacuum): from 84 s (39 atoms, 36 k-points, 4 steps) to 32 min (78 atoms, 24 k-points, 6 steps) on 16 vCPUs, summing to 68 min.", "r²SCAN single point, 10 runs: from 19 s (13 atoms, 1,053 k-points) to 3.7 min (78 atoms, 54 k-points, cell with vacuum) on 16 vCPUs, summing to 15 min.", "Together these used 24 vCPU-hours.", "These runs were for 5 cuts of its faces together."]}}